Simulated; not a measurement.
{"formula": "Ca4MgAl2Si3O14", "space_group": "P1", "property": "electronic permittivity and Born charges", "method": {"name": "HSE06 perturbation theory, with the ions held, on the structure from r²SCAN", "program": "dft", "known_error": "In our tests of HSE06 on 19 crystals without moments, the electronic permittivity was typically 2% from the measured one, and at worst 35% too low."}, "notes": ["The indices and the reflectance, at normal incidence, hold well below the gap and above the vibrations, and the polarisability is by Clausius and Mossotti's relation. A single permittivity is a mean over directions, and the single index and the reflectance follow from the mean electronic permittivity. The principal indices are listed lowest first, and the birefringence is their spread.", "Tensors have x along a and y in the plane of a and b, and a Born tensor is that of the atom at its site's listed position, with a row for each direction of the field. An element's sites are numbered in the structure's order.", "The structure's stability wasn't tested in HSE06.", "The remaining notes are on the crystal's structure and ground state.", "The gap in r²SCAN is typically 20 to 30% too narrow, by our tests."], "values": {"electronic_permittivity": 2.7, "refractive_index": 1.64, "principal_refractive_indices": [1.641, 1.644, 1.647], "birefringence": 0.005, "reflectance_below_the_gap": 0.059, "electronic_polarisability_Å3_per_formula_unit": 26.1, "electronic_permittivity_tensor": [[2.7, 0, 0], [0, 2.7, 0.01], [0, 0.01, 2.71]], "born_charges_e": [{"site": "Ca1", "mean": 2.38, "tensor": [[2.42, -0.01, 0.05], [0.07, 2.34, 0.29], [0.11, 0.28, 2.38]]}, {"site": "Ca2", "mean": 2.4, "tensor": [[2.56, 0.01, -0.05], [-0.1, 2.32, 0.21], [-0.12, 0.2, 2.32]]}, {"site": "Ca3", "mean": 2.4, "tensor": [[2.43, 0.02, -0.04], [0.09, 2.29, -0.21], [-0.11, -0.2, 2.47]]}, {"site": "Ca4", "mean": 2.39, "tensor": [[2.47, -0.09, -0.02], [-0.13, 2.42, -0.22], [0.08, -0.25, 2.28]]}, {"site": "Mg", "mean": 1.92, "tensor": [[1.57, -0.01, 0.01], [0.01, 2.08, -0.02], [0, 0, 2.1]]}, {"site": "Al1", "mean": 2.67, "tensor": [[2.19, 0.03, -0.02], [-0.01, 2.93, 0.02], [0.03, -0.05, 2.88]]}, {"site": "Al2", "mean": 2.34, "tensor": [[2.49, 0.07, -0.02], [0.01, 2.22, 0.01], [0, 0.05, 2.31]]}, {"site": "Si1", "mean": 2.91, "tensor": [[2.91, -0.06, -0.09], [-0.02, 2.98, -0.08], [0.01, 0.02, 2.84]]}, {"site": "Si2", "mean": 2.92, "tensor": [[2.91, 0.01, 0.06], [0.01, 3.0, -0.09], [-0.01, -0.06, 2.86]]}, {"site": "Si3", "mean": 2.86, "tensor": [[2.95, -0.04, 0.08], [0.01, 2.75, 0.05], [-0.03, 0.11, 2.87]]}, {"site": "O1", "mean": -1.89, "tensor": [[-2.15, -0.02, 0.01], [0, -1.76, -0.08], [0.02, -0.08, -1.77]]}, {"site": "O2", "mean": -1.77, "tensor": [[-2.21, 0, -0.04], [-0.01, -1.53, -0.13], [-0.02, -0.15, -1.56]]}, {"site": "O3", "mean": -1.77, "tensor": [[-1.65, -0.03, 0.14], [-0.04, -1.68, -0.04], [0.22, -0.1, -1.97]]}, {"site": "O4", "mean": -1.75, "tensor": [[-1.58, 0.14, -0.13], [0.15, -1.66, -0.06], [-0.21, -0.12, -2.02]]}, {"site": "O5", "mean": -1.79, "tensor": [[-1.59, -0.06, -0.02], [0.04, -2.16, -0.28], [-0.01, -0.22, -1.64]]}, {"site": "O6", "mean": -1.77, "tensor": [[-1.55, 0.05, 0.06], [-0.04, -2.18, -0.31], [0.04, -0.22, -1.59]]}, {"site": "O7", "mean": -1.9, "tensor": [[-1.57, -0.04, 0.01], [-0.05, -2.14, 0.78], [-0.01, 0.68, -1.98]]}, {"site": "O8", "mean": -1.86, "tensor": [[-1.7, -0.09, -0.13], [-0.1, -1.87, -0.49], [-0.14, -0.58, -2.01]]}, {"site": "O9", "mean": -1.77, "tensor": [[-1.55, 0.07, -0.04], [0.05, -1.6, 0.24], [0.05, 0.29, -2.15]]}, {"site": "O10", "mean": -1.82, "tensor": [[-1.68, -0.1, 0.15], [-0.08, -1.72, 0.13], [0.08, 0.21, -2.04]]}, {"site": "O11", "mean": -1.75, "tensor": [[-1.64, 0.14, 0.15], [0.21, -2.0, 0.08], [0.18, 0.05, -1.62]]}, {"site": "O12", "mean": -1.83, "tensor": [[-1.74, 0.02, -0.07], [-0.04, -1.87, 0.06], [-0.08, 0.01, -1.87]]}, {"site": "O13", "mean": -1.75, "tensor": [[-2.13, 0, 0], [0.02, -1.55, 0.05], [-0.04, 0.06, -1.59]]}, {"site": "O14", "mean": -1.76, "tensor": [[-2.15, -0.02, -0.06], [-0.03, -1.6, 0.08], [-0.03, 0.05, -1.53]]}]}, "measured": ["Measured on Ca4MgAl2Si3O14 (phase not stated): refractive index 1.652 (at 589 nm, along c).", "Measured on Ca4MgAl2Si3O14 (phase not stated): refractive index 1.653 (at 589 nm, in the basal plane)."], "structure": {"cell": {"a": 5.023, "b": 7.742, "c": 7.777, "alpha": 90.12, "beta": 89.68, "gamma": 89.62}, "sites": [["Ca", "1a", 0, 0, 0], ["Ca", "1a", 0.0238, 0.3421, 0.332], ["Ca", "1a", 0.0233, 0.849, 0.5247], ["Ca", "1a", 0.0347, 0.5292, 0.8442], ["Mg", "1a", 0.5222, 0.1776, 0.6641], ["Al", "1a", 0.5291, 0.6765, 0.1741], ["Al", "1a", 0.5688, 0.8137, 0.8133], ["Si", "1a", 0.4626, 0.0313, 0.3042], ["Si", "1a", 0.4741, 0.3224, 0.0303], ["Si", "1a", 0.585, 0.5349, 0.5222], ["O", "1a", 0.2275, 0.8096, 0.8139], ["O", "1a", 0.266, 0.5389, 0.5169], ["O", "1a", 0.3056, 0.0904, 0.477], ["O", "1a", 0.3316, 0.2924, 0.8483], ["O", "1a", 0.3312, 0.4989, 0.1093], ["O", "1a", 0.3242, 0.8483, 0.2467], ["O", "1a", 0.3469, 0.168, 0.1556], ["O", "1a", 0.7083, 0.6628, 0.6683], ["O", "1a", 0.7283, 0.6058, 0.3442], ["O", "1a", 0.7257, 0.7455, 0.0046], ["O", "1a", 0.7294, 0.3513, 0.5545], ["O", "1a", 0.7383, 0.9995, 0.7567], ["O", "1a", 0.7804, 0.0276, 0.3053], ["O", "1a", 0.792, 0.3239, 0.039]], "relaxed_in": "r²SCAN", "starting_structure": "a calculated one from the Materials Project"}, "ground_state": {"method": "r²SCAN", "program": "dft", "energy_above_hull_meV_per_atom": 35, "magnetic_order": "none"}, "run_times": {"this_property": ["HSE06 single point (24 atoms, 8 k-points): 29 s on 16 vCPUs (Intel Xeon).", "HSE06 DFPT permittivity and Born charges with their ground state (24 atoms, 8 k-points, further k-points of its own for the field's response): 2.2 min on 16 vCPUs (Intel Xeon).", "Together these used 43 vCPU-minutes."]}}